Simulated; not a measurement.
{"formula": "Ca2HfPt4Ge3", "space_group": "P-4m2", "property": "Bader charges", "method": {"name": "r²SCAN, with Bader's analysis of the density", "program": "our DFT code", "known_error": "In our tests on over 100 crystals, our DFT code's and VASP's mean charges of an element differed by 0.01 e in the median, and by about 0.3 e at most, in perchlorates, where our DFT code's match a calculation with all the electrons."}, "notes": ["Sites are numbered by element in the order of the structure's list, and are given only where an element's atoms differ by 0.05 e or more.", "A Bader charge is not an oxidation state: in a salt it's usually smaller, and in an alloy it also counts how the atoms share the space.", "Our own script averages the atoms' charges, and gives any maximum of the density on a bond between two like atoms of a non-metal or metalloid to those atoms.", "Electrons between the atoms, as in an electride, count as an atom's unless the density has a maximum there.", "The values leave out spin–orbit coupling."], "values": {"mean_charges_e": {"Ca": 1.44, "Hf": 1.69, "Pt": -1.2, "Ge": 0.08}, "charges_of_unlike_sites_e": {"Pt1": -0.79, "Pt2": -0.79, "Pt3": -1.61, "Ge1": -0.23, "Ge2": 0.23}, "mean_basin_volumes_Å3": {"Ca": 13.3, "Hf": 14.4, "Pt": 24.7, "Ge": 17.3}}, "structure": {"cell": {"a": 4.127, "c": 11.244}, "sites": [["Ca", "2g", 0, 0.5, 0.2666], ["Hf", "1a", 0, 0, 0], ["Pt", "1c", 0.5, 0.5, 0.5], ["Pt", "1d", 0, 0, 0.5], ["Pt", "2g", 0, 0.5, 0.8512], ["Ge", "1b", 0.5, 0.5, 0], ["Ge", "2g", 0, 0.5, 0.633]], "relaxed_in": "r²SCAN", "starting_structure": "a calculated one from the Alexandria database"}, "ground_state": {"method": "r²SCAN", "program": "our DFT code", "energy_above_hull_meV_per_atom": 80, "magnetic_order": "none"}, "run_times": {"this_property": ["Our DFT code, r²SCAN single point with Bader charges (10 atoms, 432 k-points): 72 s on 4 vCPUs (Intel Xeon)."]}}